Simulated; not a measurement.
{"formula": "Na2SrCeF8", "space_group": "I-4m2", "property": "effective masses", "method": {"name": "r²SCAN without spin–orbit coupling or phonons, as the bare bands' conductivity masses, averaged over each edge's carriers at 300 K", "program": "The DFT code and BoltzTraP2 26.3.1"}, "notes": ["A carrier's mass is the harmonic mean over directions.", "The distance to the next band is the least at one k-point, among the states within 0.1 eV of the edge.", "Values are capped at 50 mₑ. A heavier mass is only rough, and the interpolation's noise can make it far too light.", "Coordinates of k are in the reciprocal axes of the conventional cell.", "The remaining notes are on the crystal's structure and ground state.", "The gap of a halide in r²SCAN is typically 25 to 35% too narrow, by our tests."], "caution": "Some of these results are doubtful; see the notes after them.", "values": {"electron_mass_mₑ": "over 50", "electron_masses_by_direction_mₑ": {"in the ab plane": "over 50", "along c": "over 50"}, "electron_density_of_states_mass_mₑ": "over 50", "conduction_bottom_at": "zone-boundary point k = (0, 0, 1)", "distance_to_the_next_conduction_band_eV": 0.0, "hole_mass_mₑ": 4.4, "hole_masses_by_direction_mₑ": {"in the ab plane": 4.7, "along c": 3.9}, "hole_density_of_states_mass_mₑ": 4.3, "effective_density_of_valence_states_at_300_K_per_cm3": 2.3e+20, "valence_top_at": "Γ", "distance_to_the_next_valence_band_eV": 0.04}, "structure": {"cell": {"a": 5.54, "c": 11.161}, "sites": [["Na", "2a", 0, 0, 0], ["Na", "2c", 0, 0.5, 0.25], ["Sr", "2b", 0, 0, 0.5], ["Ce", "2d", 0, 0.5, 0.75], ["F", "16j", 0.2354, 0.2615, 0.868]], "relaxed_in": "r²SCAN", "starting_structure": "a calculated one from the Alexandria database"}, "ground_state": {"method": "r²SCAN", "program": "dft", "energy_above_hull_meV_per_atom": 0, "magnetic_order": "none"}, "notes_on_the_results": {"notes": ["Electrons, whose edge lies at the zone-boundary point k = (0, 0, 1): 130 mₑ in the ab plane and 450 along c, with a harmonic mean of 170. Their density-of-states mass, with all bands and valleys, is 79 mₑ. At the edge's own wavevector, the next band lies 0.04 eV higher. Among the states within 0.1 eV of the edge, that vertical distance falls to zero.", "HSE06 puts the conduction bottom at zone-boundary point k = (0.5, 0, 0.5), so the electrons' masses may differ from these.", "The conduction band may be cerium's 4f, which r²SCAN misplaces."], "on_the_method": {"known_error": "We have no test on bands as narrow as its electrons' and holes', whose masses depend strongly on the functional, and whose real carriers often hop as small polarons."}}, "run_times": {"this_property": ["r²SCAN single point with band energies (12 atoms, 75 k-points, bands at 38 k-points): 16 s on 4 vCPUs (Intel Xeon).", "r²SCAN single point with band energies, 3 runs (12 atoms, 75 k-points): from 11 s (bands at 160 k-points) to 25 s (bands at 320 k-points) on 16 vCPUs (Intel Xeon), summing to 57 s.", "BoltzTraP2, band interpolation and Boltzmann transport (12 atoms, 13 bands, 162 irreducible k-points): 9 s on 4 vCPUs (AMD EPYC).", "Together these used 17 vCPU-minutes."]}}